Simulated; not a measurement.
{"formula": "Bi3SeCl7", "space_group": "P3m1", "property": "Bader charges", "method": {"name": "r²SCAN+rVV10, with Bader's analysis of the density", "program": "our DFT code", "known_error": "In our tests on over 100 crystals, our DFT code's and VASP's mean charges of an element differed by 0.01 e in the median, and by about 0.3 e at most, in perchlorates, where our DFT code's match a calculation with all the electrons."}, "notes": ["A Bader charge is not an oxidation state: in a salt it's usually smaller, and in an alloy it also counts how the atoms share the space.", "Our own script averages the atoms' charges, and gives any maximum of the density on a bond between two like atoms of a non-metal or metalloid to those atoms.", "The values leave out spin–orbit coupling.", "The remaining notes are on the crystal's structure and ground state.", "Without spin–orbit coupling, the gap in r²SCAN+rVV10 of a compound of Pb, Bi or Po can be far wider than the real one, as it is in PbTe and Bi₂Te₃.", "With spin–orbit coupling a gap in r²SCAN+rVV10 is usually too narrow, so it needn't be nearer the real one than the gap without."], "structure": {"cell": {"a": 8.029, "c": 6.048}, "sites": [["Bi", "3d", 0.1632, 0.8368, 0], ["Se", "1a", 0, 0, 0.2746], ["Cl", "1b", "1/3", "2/3", 0.7179], ["Cl", "3d", 0.4957, 0.5043, 0.243], ["Cl", "3d", 0.8366, 0.1634, 0.7471]], "relaxed_in": "r²SCAN+rVV10", "starting_structure": "a calculated one from the Alexandria database"}, "values": {"mean_charges_e": {"Bi": 1.6, "Se": -0.64, "Cl": -0.59}, "mean_basin_volumes_Å3": {"Bi": 21.3, "Se": 34.8, "Cl": 33.4}}, "ground_state": {"method": "r²SCAN+rVV10", "program": "our DFT code", "energy_above_hull_meV_per_atom": 40, "magnetic_order": "none"}, "run_times": {"this_property": ["Our DFT code, r²SCAN+rVV10 single point with Bader charges (11 atoms, 150 k-points): 35 s on 4 vCPUs (Intel Xeon)."]}}